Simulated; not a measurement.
{"formula": "MgPd4Cu3", "space_group": "P4/mmm", "property": "surface energy and work function", "of": {"face": "(0 0 1)", "terminations": ["2 Cu, with 2 Pd at 1.47 Å beneath it as cut", "2 Pd, with MgCu at 1.54 Å beneath it as cut"]}, "method": {"name": "r²SCAN on a slab", "program": "dft", "known_error": "In our r²SCAN tests, work functions were 0.2 eV too low on average and up to 0.7 (37 faces of 16 crystals), and five elements' mean surface energies within 21% of measurement; compounds' are untested."}, "notes": ["The surface stress is rough: in our test on one face of a metal, it went from 0.8 to 1.9 N/m with the mesh and the thickness.", "The cut breaks 44.1 Pd–Cu (2.59 Å), 11.0 Pd–Pd (2.95 Å), 5.5 Cu–Cu (3.02 Å) and 5.5 Mg–Cu (3.02 Å) bonds per nm², for the two new faces together.", "The slab's two sides differ, so its energy and stress are their means, and any pair of numbers is in the order of the terminations.", "The slab is bare and stoichiometric. A learned potential (PET-OMat) chose its cut and starting positions, from which r²SCAN relaxed it, with its middle held. A reconstruction may have been missed, and no other thickness was tried."], "structure": {"cell": {"a": 4.26, "c": 6.037}, "sites": [["Mg", "1a", 0, 0, 0], ["Pd", "4i", 0, 0.5, 0.256], ["Cu", "1b", 0, 0, 0.5], ["Cu", "1c", 0.5, 0.5, 0], ["Cu", "1d", 0.5, 0.5, 0.5]], "relaxed_in": "r²SCAN", "starting_structure": "a calculated one from the Alexandria database", "slab": {"atoms": 24, "thickness_A": 18.1, "surface_cell": {"a": 4.26, "b": 4.26, "gamma": 90.0}}}, "values": {"mean_surface_energy_J_per_m2": 1.85, "work_function_eV": [4.48, 4.42], "mean_tensile_surface_stress_averaged_over_directions_N_per_m": 1.4, "outer_atoms_move_out_from_slab_middle_A": [{"Cu": -0.06}, {"Pd": -0.1}]}, "ground_state": {"method": "r²SCAN", "program": "dft", "energy_above_hull_meV_per_atom": 2, "magnetic_order": "none"}, "notes_on_the_results": {"notes": ["Another cut of this face gives 1.74 J/m², as the mean of its two sides."]}, "run_times": {"this_property": ["The learned potential PET-OMat, first guess at the structure, which DFT may not use (8 atoms): 7 s on 4 vCPUs (AMD EPYC).", "The learned potential PET-OMat, screening and relaxations of candidate slabs, 3 runs (at most 112 atoms): from 58 s (1 face) to 3.2 min (13 faces) on 16 vCPUs (AMD EPYC), summing to 5.2 min.", "r²SCAN relaxation in a fixed cell, 6 runs (cell with vacuum): from 15 s (24 atoms, 81 k-points, 4 steps) to 55 s (48 atoms, 25 k-points, 4 steps) on 16 vCPUs (AMD EPYC), summing to 2.4 min.", "r²SCAN single point, 7 runs: from 18 s (24 atoms, 169 k-points, cell with vacuum) to 69 s (48 atoms, 56 k-points, cell with vacuum) on 16 vCPUs, summing to 4.2 min.", "r²SCAN single point, 3 runs (8 atoms): from 12 s (1,859 k-points) to 34 s (1,976 k-points) on 4 vCPUs (AMD EPYC), summing to 67 s.", "Together these used 3.2 vCPU-hours.", "These runs were for 6 cuts of its faces together."]}}